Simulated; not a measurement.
{"fragment": "Ti(CH3)", "formula": "TiCH3", "face": "TiN(100)", "about": "Part of a network of reactions for the thermal atomic layer deposition of TiN on itself. The slab was cut from the crystal at rev-vdW-DF2's lattice (a = 4.230 Å), and is 6.4 Å thick, with its lowest 50% of atoms held and N and Ti outermost. In rev-vdW-DF2 it had the lowest surface energy of 6 endings with the film's own formula, of 6 low-index faces that aren't polar, each in its smallest cell. In rev-vdW-DF2's tests of this slab with Cl, CO and an adatom, a finer k-mesh than the energies' moved an energy of adsorption by up to 0.03 eV (1.4%), a wider cell (where the site was the same) by 0.010 eV (0.5%), and more held layers by 0.12 eV (6.2%), where the percentages are of those energies' mean size. Its low work function can bring the program's warning of density in the vacuum, but 7.5 Å more vacuum moved the energies of NH₃, NH₂ and Br by under 0.001 eV (0.1% of their binding). Vibrations are taken on a rigid slab, so by the reduced mass the stretch of a bond to one of its N, other than H's, can be a quarter or more too low.", "method": "Plane-wave PAW DFT. rev-vdW-DF2 made the structures and vibrations, from starts that learned potentials proposed, and r²SCAN+rVV10, optB88-vdW and RPBE are single points on those structures. optB88-vdW is close kin to rev-vdW-DF2, so their agreement shows little, and RPBE has no dispersion, so it binds large fragments too weakly. A star marks what is adsorbed. Each fragment is alone in its cell on a clean face, where a film that grows is crowded and rough. Energies are electronic, with no zero-point energy unless they say so. The slab is Ti48N48, with its lowest 48 atoms held, in a cell of 1.07 nm² by 25 Å, with a dipole correction. Its k-mesh is 2×2 shifted for structures and 3×3 for energies, which are extrapolated from a Gaussian smearing of 0.2 eV. Each energy had a search for lower electronic states. rev-vdW-DF2's also tested for a magnet, and the other methods have spin only where it found one. Free molecules and solids were relaxed in rev-vdW-DF2 too, in cells and meshes of their own, and each method has one cutoff for them and the slab. Atoms count as bonded within 1.22 times the sum of their covalent radii plus 0.1 Å, and hollows of different stacking aren't told apart. Wavenumbers are with the slab held still, so by the reduced mass the stretch of a bond to one of its atoms is too low, by up to about half where that atom is much the lighter.", "search": "The learned potential PET-MAD relaxed 40 starts, which were made by docking it at random sites. It then tried 16 changes to the lowest. Another learned potential relaxed 96 more starts. DFT relaxed 5 of the proposed structures.", "known_errors": ["Against 9 binding energies of H, O and small molecules on Ru, Rh and Ir, derived from measurements, the mean absolute error was 0.33 eV (29% of the mean size) in rev-vdW-DF2, 0.49 (43%) in r²SCAN+rVV10, 0.33 (29%) in optB88-vdW and 0.29 (25%) in RPBE. In rev-vdW-DF2, all of them were too strong. RPBE's error is mostly that of NH₃ and two alkanes, which it binds too weakly or not at all. In rev-vdW-DF2, 7 differences between them of over 0.2 eV (0.61 on average) were 25% off, and 100% had the right sign. So rev-vdW-DF2 missed our pass mark (0.2 eV and 25%, with differences under 50% off and 85% right in sign). Trends between faces are barely tested. No measured case had a halogen, a precursor or a large ligand, or was on Mo or a compound.", "In all 26 whole reactions that were checked against tabulated enthalpies (of metal halides, carbonyls and RuO₄), all four methods put the way from the gaseous precursor to the film too far uphill, by a mean 1.6 to 1.9 eV a molecule (47% to 57% of the mean size). Their spread doesn't show this error, and how it's shared among the steps is unknown.", "A random 75 early fragments were searched again, about three times as hard and from another seed. In rev-vdW-DF2 that found a state over 0.1 eV lower (3% of a mean formation energy) in 6 of them, by at most 0.8 eV. The larger ones among them had had about 50 to 65 starts on PET-MAD, where later ones have 112."], "formation_energy_eV": {"reaction": "Ti(solid) + CH4(g) → Ti(CH3)* + 0.5 H2(g)", "rev-vdW-DF2": 1.81, "r²SCAN+rVV10": 1.74, "optB88-vdW": 1.71, "RPBE": 2.43, "range": "0.72 eV, 37% of their mean size (0.10 eV without RPBE)", "signs": "agree"}, "in_rev-vdW-DF2": {"bonded": "Ti to 1 N and 4 Ti; C to 1 Ti", "bonds_to_the_slab_Å": {"Ti1–N(s)": [1.87], "Ti1–Ti(s)": [2.87, 2.92, 2.93, 2.97], "C2–Ti(s)": [2.47]}, "own_bonds_Å": {"Ti1–C2": 2.06, "C2–H3": 1.12, "C2–H4": 1.12, "C2–H5": 1.1}, "bader_charge_e": 0.25, "bader_charges_e": {"Ti1": 0.84, "C2": -0.55, "H3": -0.04, "H4": -0.04, "H5": 0.04}, "work_function_eV": {"clean": 3.17, "with_it": 3.13}, "d_band_centre_of_the_bonded_atoms_when_clean_eV": 0.79, "moment_of_the_cell_μB": 0.47, "largest_move_of_a_slab_atom_Å": 0.13, "wavenumbers_cm-1": "81 117 128 237 304 332 338 489 503 1071 1359 1384 2710 2784 3030", "poses_and_their_eV_above_it_on_the_structures_mesh": [["Ti to 1 N and 4 Ti; C to 1 Ti", 0.0], ["Ti to 2 N and 2 Ti", 0.2], ["Ti to 2 N and 2 Ti; C to 1 Ti", 0.27]], "structure_Å": "Ti1 0.00 0.00 1.85; C2 1.94 0.39 2.42; H3 1.47 1.22 3.00; H4 1.83 -0.58 2.98; H5 3.02 0.60 2.35; Ti(s) -2.19 -0.43 -0.11; Ti(s) 0.40 -2.15 -0.08; Ti(s) -0.46 2.15 -0.08; Ti(s) 2.11 0.43 -0.05; N(s) -0.04 0.00 -0.02"}, "run_times": ["a search for a fragment's poses with the learned potential PET-MAD (101 atoms): 218 s on 16 vCPUs (Intel Xeon).", "relaxations with a learned potential, and not DFT (101 atoms): 16 s on one shared H100.", "rev-vdW-DF2 relaxation of a slab, 6 runs (96 to 101 atoms): 72 to 1,696 s each on 16 vCPUs (AMD EPYC, Intel Xeon).", "rev-vdW-DF2 single point on a slab, with a search for lower electronic states, 2 runs (96 atoms): 53 to 339 s each on 16 vCPUs (AMD EPYC, Intel Xeon).", "r²SCAN+rVV10 single point on a slab, with a search for lower electronic states (96 atoms): 141 s on 16 vCPUs (AMD EPYC).", "optB88-vdW single point on a slab, with a search for lower electronic states (96 atoms): 53 s on 16 vCPUs (AMD EPYC).", "RPBE single point on a slab, with a search for lower electronic states (96 atoms): 125 s on 16 vCPUs (Intel Xeon).", "rev-vdW-DF2 single point on a slab, with a search for lower electronic states (101 atoms): 862 s on 32 vCPUs (Intel Xeon).", "rev-vdW-DF2 force constants of an adsorbate by finite differences in the DFT code (101 atoms): 789 s on 16 vCPUs (AMD EPYC).", "r²SCAN+rVV10 single point on a slab, with a search for lower electronic states (101 atoms): 1,667 s on 32 vCPUs (Intel Xeon).", "optB88-vdW single point on a slab, with a search for lower electronic states (101 atoms): 344 s on 32 vCPUs (AMD EPYC).", "RPBE single point on a slab, with a search for lower electronic states (101 atoms): 280 s on 32 vCPUs (Intel Xeon)."]}